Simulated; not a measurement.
{"formula": "Ca3MgZn8", "space_group": "R3m", "property": "relaxed structure and formation energy", "method": {"name": "r²SCAN", "program": "dft", "known_error": "On alloys and other crystals with few anions or none in our tests, it missed measured formation enthalpies by 0.05 eV per atom and volumes by 1.5% on average. Its competing phases and elements may have used any of our builds. Put on one zero, their energies agreed within 0.13 meV per atom in nine of ten, but about one magnetic run in fifty ended in another state."}, "notes": ["A learned potential took the relaxation's first steps, and DFT finished it. No distortion of lower symmetry was looked for, except any that an order of spins or orbitals brings, so the crystal may be unstable against one.", "The hull is built from a list of measured and predicted phases of these elements, in the same method. Most of those were relaxed by a learned potential and then loosely by DFT, which in a few left the potential's cell as it was.", "The states at the Fermi level are averaged over about 0.1 eV.", "A label such as Ca1 counts that element's sites, in the structure's order.", "The formation energy is relative to fcc Ca, hcp Mg and hcp Zn.", "Our list of phases has no other structure of this formula, so none was compared."], "structure": {"cell": {"a": 5.421, "c": 26.524}, "sites": [["Ca", "3a", 0, 0, 0], ["Ca", "3a", 0, 0, 0.1253], ["Ca", "3a", 0, 0, 0.5031], ["Mg", "3a", 0, 0, 0.6282], ["Zn", "3a", 0, 0, 0.3135], ["Zn", "3a", 0, 0, 0.8144], ["Zn", "9b", 0.166, 0.834, 0.8977], ["Zn", "9b", 0.1672, 0.8328, 0.3958]], "relaxed_in": "r²SCAN", "before_relaxation": {"source": "a calculated one from the Alexandria database", "space_group": "R3m", "cell": {"a": 5.478, "c": 26.948}, "sites": [["Ca", "3a", 0, 0, 0], ["Ca", "3a", 0, 0, 0.126], ["Ca", "3a", 0, 0, 0.5047], ["Mg", "3a", 0, 0, 0.6285], ["Zn", "3a", 0, 0, 0.314], ["Zn", "3a", 0, 0, 0.8152], ["Zn", "9b", 0.1657, 0.8343, 0.8986], ["Zn", "9b", 0.1674, 0.8326, 0.3965]]}}, "values": {"formation_energy_eV_per_atom": -0.248, "energy_above_hull_meV_per_atom": 40, "cohesive_energy_eV_per_atom": 1.89, "band_gap_eV": 0.0, "states_at_fermi_level_per_eV_per_atom": 0.4, "unenhanced_sommerfeld_coefficient_mJ_per_K2_per_mol_of_atoms": 0.94, "density_g_per_cm3": 4.93, "volume_Å3_per_atom": 18.75, "magnetic_order": "none", "dimensions_of_bonding": 3, "is_polar": true, "nearest_neighbours_Å": {"Zn–Zn": 2.69, "Mg–Zn": 3.1, "Ca–Zn": 3.13}, "neighbours": {"Ca1": "12 Zn (3 at 3.13, 3 at 3.17 and 6 at 3.18 Å), 3 Mg at 3.29 Å and 1 Ca at 3.32 Å", "Ca2": "12 Zn (6 at 3.18, 3 at 3.19 and 3 at 3.21 Å) and 4 Ca (1 at 3.32 and 3 at 3.34 Å)", "Ca3": "12 Zn (6 at 3.16, 3 at 3.18 and 3 at 3.25 Å), 1 Mg at 3.32 Å and 3 Ca at 3.34 Å", "Mg": "12 Zn (3 at 3.10, 3 at 3.17 and 6 at 3.20 Å) and 4 Ca (3 at 3.29 and 1 at 3.32 Å)", "Zn1": "6 Zn at 2.69 Å, 3 Mg at 3.17 Å and 3 Ca at 3.17 Å [icosahedron]", "Zn2": "6 Zn (3 at 2.70 and 3 at 2.75 Å) and 6 Ca (3 at 3.18 and 3 at 3.19 Å) [icosahedron]", "Zn3": "6 Zn (1 at 2.69, 3 at 2.70 and 2 at 2.72 Å), 4 Ca (1 at 3.13, 2 at 3.16 and 1 at 3.21 Å) and 2 Mg at 3.20 Å [icosahedron]", "Zn4": "6 Zn at 2.69 to 2.75 Å, 1 Mg at 3.10 Å and 5 Ca (4 at 3.18 and 1 at 3.25 Å) [icosahedron]"}, "lowest_mixture_of_other_formulas": [{"formula": "CaZn2", "space_group": "Imma", "share_of_atoms": 0.536, "formation_energy_eV_per_atom": -0.318, "structure_is_from": "the Materials Project"}, {"formula": "CaMgZn5", "space_group": "Pnma", "share_of_atoms": 0.417, "formation_energy_eV_per_atom": -0.263, "structure_is_from": "Alexandria"}, {"formula": "CaMg2Zn", "space_group": "Cmcm", "share_of_atoms": 0.048, "formation_energy_eV_per_atom": -0.175, "structure_is_from": "OQMD"}], "energy_above_that_mixture_meV_per_atom": 40}, "notes_on_the_results": {"notes": ["No lower state came from starting with parallel or opposed spins."]}, "run_times": {"relaxation_and_ground_state": ["The learned potential PET-MAD, first guess at the structure, which DFT may not use (12 atoms): 11 s on 4 vCPUs (AMD EPYC).", "r²SCAN single point, 9 runs (12 atoms): from 13 s (196 k-points, light settings) to 31 s (500 k-points) on 4 vCPUs (AMD EPYC), summing to 3.7 min.", "r²SCAN single point, 2 runs (24 atoms, 98 k-points, spin-polarised, light settings): 15 to 18 s each on 16 vCPUs (AMD EPYC).", "r²SCAN relaxation (12 atoms, 196 k-points, 4 steps): 10 s on 16 vCPUs (AMD EPYC).", "r²SCAN single point with band energies (12 atoms, 242 k-points, bands at 98 k-points): 16 s on 16 vCPUs (AMD EPYC).", "Together these used 31 vCPU-minutes."]}}